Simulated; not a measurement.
{"formula": "PrPd2Ga", "space_group": "Pnma", "property": "plasma frequency and Fermi velocity", "method": {"name": "r²SCAN", "program": "Our DFT code and BoltzTraP2 26.3.1", "known_error": "In our tests on 28 metals, its plasma frequencies missed the measured ones by 13% in the median and were mostly too high, most of all in the magnets Fe and FeSn, at 1.7 and 2.6 times the measured."}, "notes": ["BoltzTraP2 interpolated the bands from 2052 irreducible k-points. The sums over the Fermi surface are at 300 K, without spin–orbit coupling. The plasma frequency is Drude's, unscreened. All electrons are taken to have one mean free path λ, which isn't calculated. Correlations that make electrons heavier are left out.", "The remaining notes are on the crystal's structure and ground state.", "Pr is calculated as trivalent, with its 4f electrons held in the core, so their moment and levels are left out. Its PAW file is pslibrary's, regenerated with an added f projector that was set by agreement with VASP."], "structure": {"cell": {"a": 7.605, "b": 7.089, "c": 5.764}, "sites": [["Pr", "4c", 0.0344, 0.25, 0.1491], ["Pd", "8d", 0.1761, 0.0537, 0.5891], ["Ga", "4c", 0.3794, 0.25, 0.8498]], "relaxed_in": "r²SCAN", "starting_structure": "a calculated one from the Materials Project"}, "values": {"plasma_frequency_eV": 3.0, "rms_fermi_velocity_1e5_m_per_s": 3.81, "resistivity_times_mean_free_path_1e-16_ohm_m2": 22.3, "lowest_plasma_frequency_eV": 2.73, "highest_plasma_frequency_eV": 3.46, "resistivity_times_mean_free_path_along_best_axis_1e-16_ohm_m2": 17.2, "resistivity_times_mean_free_path_along_worst_axis_1e-16_ohm_m2": 26.9}, "ground_state": {"method": "r²SCAN", "program": "our DFT code", "energy_above_hull_meV_per_atom": 0, "magnetic_order_without_4f_moments": "none"}, "notes_on_the_results": {"notes": ["The plasma frequency is 3.46 eV along b, 2.76 along c and 2.73 along a, with a root mean square of 3.00. On their own k-mesh, these sums have 0.46 states per eV and atom at the Fermi level.", "The resistivity times λ is 17.2 × 10⁻¹⁶ Ω m² along b, 25.5 along c and 26.9 along a, with a harmonic mean of 22.3."]}, "run_times": {"this_property": ["Our DFT code, r²SCAN single point with band energies, 11 runs (16 atoms, 160 k-points): from 16 s (bands at 54 k-points) to 54 s (bands at 777 k-points) on 16 vCPUs (AMD EPYC), summing to 6.9 min.", "BoltzTraP2, band interpolation and Boltzmann transport, 5 runs (16 atoms, 8 bands): from 3 s (54 irreducible k-points) to 25 s (2,052 irreducible k-points) on 4 vCPUs (Intel Xeon), summing to 43 s.", "Together these used 1.9 vCPU-hours."]}}